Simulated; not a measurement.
{"formula": "Y3GaAl2", "space_group": "P-3m1", "property": "orbital make-up of the electronic states", "method": {"name": "r²SCAN, with Löwdin's projections of the states", "program": "our DFT code", "known_error": "In our tests on 61 crystals, our DFT code and VASP agreed within 0.05 eV on a centre and 1 point on a share nine times in ten, but another choice of orbitals often changes a share by 10 to 60% of itself, and typically moves a centre by 0.1 eV, or by 0.3 for an early metal's d and 0.7 for a metal's p."}, "notes": ["Our DFT code projects the states on free atoms' orbitals, made orthogonal by Löwdin's method, and our own script averages over energy, so counts and shares are approximate.", "A shell's centre is the mean energy of the middle 80% of its filled states, over all its element's atoms, and its marks are the means around their 10% and 90% points. Its count includes its share of the bonds, so a formally empty shell has one too.", "Energies are from the Fermi level, and states are counted down to −17 eV. A shell may have gaps between its marks, so its centre is a mean and needn't be a level. Weight in a distant band can pull a mark far out, and the centre too.", "Densities of states are of both spins, and are converged to about 5%, except beside narrow peaks and in dips. Those at the Fermi level are averaged over about 0.1 eV, so beside a steep edge they take in its tail.", "The rest of the states lies in shells that aren't named, such as most elements' outer s, or in no orbital, as between the atoms. Most metals' empty p shells aren't projected on, so their neighbours' counts and shares take in part of that weight.", "The d shell of Y is wide enough to take in part of the neighbours' states, so its weight in the filled states and at the Fermi level can be too high."], "structure": {"cell": {"a": 5.073, "c": 6.222}, "sites": [["Y", "1a", 0, 0, 0], ["Y", "2d", "1/3", "2/3", 0.3422], ["Ga", "1b", 0, 0, 0.5], ["Al", "2d", "1/3", "2/3", 0.843]], "relaxed_in": "r²SCAN", "starting_structure": "a calculated one from the Alexandria database"}, "values": {"filled_shells": {"Y 4d": {"electrons_per_atom": 2.2, "centre_eV": -2.2, "lower_mark_eV": -5.6, "upper_mark_eV": -0.4}, "Ga 4s": {"electrons_per_atom": 1.2, "centre_eV": -6.58, "lower_mark_eV": -7.7, "upper_mark_eV": -4.0}, "Ga 4p": {"electrons_per_atom": 2.2, "centre_eV": -2.24, "lower_mark_eV": -4.9, "upper_mark_eV": -0.9}, "Al 3p": {"electrons_per_atom": 2.1, "centre_eV": -2.29, "lower_mark_eV": -5.2, "upper_mark_eV": -0.8}}, "states_at_the_fermi_level_per_eV_per_atom": 0.33, "mean_states_per_eV_per_atom_in_ranges_from_the_fermi_level": {"−1.5 to 0 eV": 0.52, "−0.3 to 0 eV": 0.35, "0 to 0.3 eV": 0.37, "0 to 1.5 eV": 0.94}, "shares_at_the_fermi_level_percent": {"Y 4d": 63, "Al 3p": 15, "Ga 4p": 7, "Ga 4s": 2, "the rest": 12}, "states_at_the_fermi_level_per_eV_per_atom_of_its_element": {"Y 4d": 0.42, "Ga 4s": 0.042, "Ga 4p": 0.14, "Al 3p": 0.15}}, "ground_state": {"method": "r²SCAN", "program": "our DFT code", "energy_above_hull_meV_per_atom": 76, "magnetic_order": "none"}, "notes_on_the_results": {"notes": ["Within 1.5 eV of the Fermi level the density of states, per eV and atom and averaged over about 0.1 eV, is highest (1.48) at +0.95 eV. Within 1.5 eV of the Fermi level it is lowest (0.33) at the Fermi level."]}, "run_times": {"this_property": ["Our DFT code, r²SCAN single point with density of states (6 atoms, 384 k-points, 2,475-point k-mesh for the density of states): 9 s on 16 vCPUs (AMD EPYC)."]}}